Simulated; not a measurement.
{"formula": "Li3AlH6", "space_group": "P2_1/c", "property": "spin–orbit splittings at the band edges", "method": {"name": "r²SCAN with spin–orbit coupling", "program": "dft", "known_error": "In our tests on 11 semiconductors with no atom heavier than tellurium, r²SCAN's split-off energies were typically 5% under the measured ones (in Carrier and Wei, arXiv:cond-mat/0403409), while its gaps are usually too narrow, and its spin splittings have had only one test against measurement (Sakano et al., arXiv:1205.3005)."}, "notes": ["The bands, and so the gap, were made self-consistent with spin–orbit coupling, with no atom moved.", "The crystal has an inversion, which with time reversal keeps every level twofold, so no band's spins are split.", "Coordinates of k are in the reciprocal axes of the conventional cell.", "The remaining notes are on the crystal's structure and ground state.", "The gap in r²SCAN is typically 20 to 30% too narrow, by our tests."], "caution": "The crystal's structure or ground state is in some doubt; see the notes after the results.", "values": {"r²SCAN_gap_without_the_coupling_eV": 4.01, "r²SCAN_gap_with_the_coupling_eV": 4.0, "valence_top_at": "near k = (0.13, 0.08, −0.23)", "conduction_bottom_at": "zone-boundary point k = (0.5, 0, 0)", "valence_spin_splitting_meV": 0, "valence_spin_splitting_coefficient_α_eV_Å": 0, "conduction_spin_splitting_meV": 0, "conduction_spin_splitting_coefficient_α_eV_Å": 0}, "structure": {"cell": {"a": 4.714, "b": 4.943, "c": 8.404, "beta": 123.34}, "sites": [["Li", "2a", 0, 0, 0], ["Li", "4e", 0.2148, 0.0547, 0.7274], ["Al", "2d", 0.5, 0, 0.5], ["H", "4e", 0.1501, 0.1768, 0.4562], ["H", "4e", 0.2431, 0.7108, 0.414], ["H", "4e", 0.3958, 0.0737, 0.2711]], "relaxed_in": "r²SCAN", "starting_structure": "a calculated one from the Open Quantum Materials Database"}, "ground_state": {"method": "r²SCAN", "program": "dft", "energy_above_hull_meV_per_atom": 11, "magnetic_order": "none"}, "notes_on_the_results": {"notes": ["Without the coupling, neither edge is a threefold level that lies clear of the other bands, so no split-off energy is given.", "The remaining notes are on the crystal's structure and ground state.", "The crystal lies 11 meV per atom above another structure of this formula, a measured one (COD 1531168) in space group R-3."]}, "run_times": {"this_property": ["r²SCAN+SOC single point with band energies (20 atoms, 60 k-points, with a search for the band edges over many further k-points): 8 s on 16 vCPUs (Intel Xeon)."]}}